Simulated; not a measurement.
{"formula": "ZnBr2", "space_group": "I4_1/acd", "property": "relaxed structure and ground state", "method": {"name": "r²SCAN+rVV10", "program": "dft", "in_general": "The crystal is relaxed with density functional theory in a plane-wave PAW code, using r²SCAN+rVV10, with spin. That is r²SCAN, a meta-GGA functional, with the nonlocal rVV10 term for dispersion forces. DFT starts from a learned potential's guess (PET-MAD or PET-OMat) where that lies near the starting structure, and from the starting structure too where the guess goes far. A few collinear magnetic orders are tried wherever a moment survives, and the relaxation keeps the starting symmetry unless such an order lowers it. All this is at 0 K, for perfectly ordered crystals, without zero-point energy, spin–orbit coupling or a Hubbard U."}, "values": {"volume_Å3_per_atom": 28.56, "density_g_per_cm3": 4.36, "formation_energy_eV_per_atom": -1.011, "cohesive_energy_eV_per_atom": 2.56, "band_gap_eV": 3.74, "least_direct_gap_eV": 3.74, "magnetic_order": "none"}, "structure": {"origin_choice": 2, "cell": {"a": 11.204, "c": 21.837}, "sites": [["Zn", "32g", 0.1159, 0.1244, 0.3128], ["Br", "16d", 0, 0.25, 0.0042], ["Br", "16e", 0.2429, 0, 0.25], ["Br", "32g", 0.0082, -0.0015, 0.8755]], "relaxed_in": "r²SCAN+rVV10", "starting_structure": "a measured one from the Crystallography Open Database", "before_relaxation": {"space_group": "I4_1/acd", "origin_choice": 2, "cell": {"a": 11.389, "c": 21.773}, "sites": [["Zn", "32g", 0.1112, 0.1243, 0.3123], ["Br", "16d", 0, 0.25, 0.0043], ["Br", "16e", 0.2366, 0, 0.25], ["Br", "32g", 0.0135, 0.0028, 0.8754]]}}, "measured": ["Measured at an unlisted temperature: a = 11.389 Å and c = 21.773 Å (Zeitschrift für Kristallographie 166, 189, 1984; COD 8104393). The relaxed volume is 2.9% smaller. In the measured cell, the relaxed fractional coordinates put every atom within 0.08 Å of its measured place."], "notes_on_the_results": {"notes": ["Relaxed ZnBr₂: space group I4_1/acd, 48 atoms in the primitive cell, 28.56 Å³ per atom, 4.36 g/cm³", "Neighbours: Zn has 4 Br (2 at 2.41 and 2 at 2.42 Å) [ZnBr₄ tetrahedron, angles 105 to 112°]. Br1 has 2 Zn at 2.41 Å (105° apart). Br2 has 2 Zn at 2.42 Å (108° apart). Br3 has 2 Zn at 2.41 and 2.42 Å (105° apart). The shortest Zn–Zn distance is 3.83 Å.", "DFT ends in this structure both from the starting structure and from a learned potential's guess.", "Formation energy: −1.011 eV per atom, from hcp Zn (space group P6_3/mmc) and solid Br₂ (space group Cmce).", "Magnetism: no moments survive from a start with parallel spins.", "Band gap (r²SCAN+rVV10): 3.74 eV, direct, at Γ."]}, "run_times": {"this_calculation": ["The learned potential PET-MAD, first guess at the structure, which DFT may not use (48 atoms): 23 s on 4 vCPUs (AMD EPYC).", "r²SCAN+rVV10 single point, 3 runs (48 atoms): from 15 s (32 k-points) to 20 s (2×2×2 k-mesh, spin-polarised) on 16 vCPUs, summing to 51 s.", "r²SCAN+rVV10 relaxation, 2 runs (48 atoms): 11 s (9 k-points, 3 steps) and 24 s (2×2×2 k-mesh, 6 steps) on 16 vCPUs.", "r²SCAN+rVV10 single point with band energies, 2 runs (48 atoms, 2×2×2 k-mesh): 13 s (bands at 3 k-points) and 25 s (bands at 20 k-points) on 16 vCPUs.", "Together these used 35 vCPU-minutes."]}}